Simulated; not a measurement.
{"formula": "Hf3Pd4Sb4", "space_group": "I-42m", "property": "Bader charges", "method": {"name": "r²SCAN, with Bader's analysis of the density", "program": "our DFT code", "known_error": "In our tests on over 100 crystals, our DFT code's and VASP's mean charges of an element differed by 0.01 e in the median, and by about 0.3 e at most, in perchlorates, where our DFT code's match a calculation with all the electrons."}, "notes": ["Sites are numbered by element in the order of the structure's list, and are given only where an element's atoms differ by 0.05 e or more.", "A Bader charge is not an oxidation state: in a salt it's usually smaller, and in an alloy it also counts how the atoms share the space.", "Our own script averages the atoms' charges, and gives any maximum of the density on a bond between two like atoms of a non-metal or metalloid to those atoms.", "The values leave out spin–orbit coupling."], "caution": "The crystal's structure or ground state is in some doubt; see the notes after the results.", "values": {"mean_charges_e": {"Hf": 1.75, "Pd": -1.05, "Sb": -0.27}, "charges_of_unlike_sites_e": {"Sb1": -0.34, "Sb2": -0.2}, "mean_basin_volumes_Å3": {"Hf": 15.0, "Pd": 22.5, "Sb": 28.5}}, "structure": {"cell": {"a": 6.326, "c": 12.442}, "sites": [["Hf", "2a", 0, 0, 0], ["Hf", "4d", 0, 0.5, 0.25], ["Pd", "8i", 0.2393, 0.2393, 0.1292], ["Sb", "4c", 0, 0.5, 0], ["Sb", "4e", 0, 0, 0.2608]], "relaxed_in": "r²SCAN", "starting_structure": "a calculated one from the Open Quantum Materials Database"}, "ground_state": {"method": "r²SCAN", "program": "our DFT code", "energy_above_hull_meV_per_atom": 0, "magnetic_order": "none"}, "notes_on_the_results": {"notes": ["The remaining notes are on the crystal's structure and ground state.", "Without spin–orbit coupling, a narrow gap in r²SCAN of a compound of Sb, Te, Hg or Tl can be too wide as well as too narrow."]}, "run_times": {"this_property": ["Our DFT code, r²SCAN single point with Bader charges (11 atoms, 147 k-points): 45 s on 4 vCPUs (AMD EPYC)."]}}